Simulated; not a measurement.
{"formula": "CeCo2Si2", "space_group": "I4/mmm", "property": "surface energy and work function", "of": {"face": "(1 0 1)", "termination": "half a plane of Ce, with Co at 0.92 Å beneath it as cut"}, "method": {"name": "r²SCAN on a slab", "program": "dft"}, "notes": ["The cut leaves half of one plane on each side, and a face that ends in a whole plane can have very different values.", "The cut breaks 19.4 Ce–Co (3.11 Å), 19.4 Ce–Si (3.11 Å) and 9.7 Co–Si (2.28 Å) bonds per nm², for the two new faces together.", "The slab is bare and stoichiometric. A learned potential (PET-OMat) chose its cut and starting positions, from which r²SCAN relaxed it.", "The remaining notes are on the crystal's structure and ground state.", "r²SCAN leaves the 4f electron of trivalent Ce at the Fermi level, which can make an insulator a metal. A partly filled 4f shell has several states in r²SCAN, and a calculation can end in one that is up to 0.1 eV per atom above the lowest.", "r²SCAN can give a metal moments that are too large, or that the real one lacks, and can choose the wrong order."], "caution": "Some of these results are doubtful; see the notes after them.", "structure": {"cell": {"a": 4.011, "c": 9.487}, "sites": [["Ce", "2a", 0, 0, 0], ["Co", "4d", 0, 0.5, 0.25], ["Si", "4e", 0, 0, 0.3648]], "relaxed_in": "r²SCAN", "starting_structure": "a measured one from the Crystallography Open Database", "slab": {"atoms": 30, "thickness_A": 11.1, "surface_cell": {"a": 4.01, "b": 10.3, "gamma": 90.0}}}, "values": {"surface_energy_J_per_m2": null, "work_function_eV": null}, "ground_state": {"method": "r²SCAN", "program": "dft", "energy_above_hull_meV_per_atom": 0, "magnetic_order": "ferrimagnetic"}, "notes_on_the_results": {"notes": ["Those differ slightly, which adds to the error of any difference between the runs, and can by itself fail a check.", "The slab, or the cell that it's set against, may not have kept the crystal's state of spins and orbitals. So its figures are unreliable, and none is given as a value.", "The remaining notes are on the crystal's structure and ground state.", "Learned potentials relaxed some other structures of this formula and put them higher, and DFT didn't calculate them, so one may still be lower."], "on_the_method": {"known_error": "None applies, since it gives no value."}}, "run_times": {"this_property": ["The learned potential PET-OMat, first guess at the structure, which DFT may not use (5 atoms): 7 s on 4 vCPUs (AMD EPYC).", "The learned potential PET-OMat, screening and relaxations of candidate slabs, 3 runs (at most 96 atoms): from 28 s (1 face) to 2.4 min (12 faces) on 16 vCPUs (AMD EPYC), summing to 3.8 min.", "r²SCAN relaxation in a fixed cell, 3 runs (spin-polarised, cell with vacuum): from 22 s (15 atoms, 81 k-points, 4 steps) to 3.4 min (25 atoms, 45 k-points, 10 steps) on 16 vCPUs (AMD EPYC), summing to 5.0 min.", "r²SCAN single point, 7 runs (spin-polarised): from 31 s (15 atoms, 196 k-points, cell with vacuum) to 2.2 min (25 atoms, 98 k-points, cell with vacuum) on 16 vCPUs (AMD EPYC), summing to 7.7 min.", "r²SCAN single point, 2 runs (5 atoms, spin-polarised): 24 s (14×14×14 k-mesh) and 2.5 min (2,646 k-points) on 4 vCPUs (AMD EPYC).", "r²SCAN relaxation in a fixed cell, 2 runs (30 atoms, spin-polarised, cell with vacuum): 14 min (45 k-points, 6 steps) and 22 min (36 k-points, 7 steps) on 16 vCPUs (AMD EPYC).", "r²SCAN single point, with its SCF unconverged (30 atoms, 84 k-points, spin-polarised, cell with vacuum): 18 min on 16 vCPUs (AMD EPYC).", "r²SCAN single point (30 atoms, 84 k-points, spin-polarised, cell with vacuum): 50 min on 32 vCPUs (AMD EPYC).", "Together these used 46 vCPU-hours.", "These runs were for 5 cuts of its faces together."]}}